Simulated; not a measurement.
{"subject": "A step of wet etching: the Si–Si bond of Si(SiH₃)(OH)₂–SiH₃, attacked in water by HF₂⁻, with 3 further water molecules", "context": "The cluster is a free molecule that stands for one site of silicon, with no lattice to hold it. The etchant is met in buffered and dilute HF. Clusters and etchants are crossed systematically, so this needn't be a workable etch, and one step's rate isn't a film's etch rate.", "cluster_smiles": "O[Si:1](O)([SiH3])[SiH3:2]", "etchant_smiles": "[F-:3].F", "numbered_atoms": "1 is the centre, 2 leaves it, and 3 or an atom like it attacks. Protons on N, O, S and halogens are free to move, so the names are of the starting forms.", "total_charge": -1, "method": {"search": "A learned potential (OrbMol-v2), with a correction for the solvent that we fitted to DFT, searched at random for the complexes, intermediates and saddles, with protons passing directly or by way of the other molecules. It kept only paths on which the named etchant breaks the named bond, though a water may bind the centre too, and which leave the cluster's other bonds whole. So an attack by another of the molecules, on another bond or on a capping group may be faster. Most of that search ran on a quicker network that we taught to copy the potential, which then refined the lowest. All structures are closed shells, so no path by way of radicals, or of the solid's own electrons and holes, was searched.", "structures_and_vibrations": "B3LYP-D4 in PySCF, in a C-PCM continuum of water with SMD's radii (but at least 2 Å for metals), then converged the lowest candidates, followed each saddle downhill to both its ends by relaxations in short steps, and gave the vibrations, by differences of its forces. Its basis is def2-SVP on H to F, and def2-TZVP on heavier atoms without the main groups' f functions, with diffuse functions on N, chalcogens and halogens. Every structure, vibration and energy here is from DFT or beyond. ", "energies": "Final energies are single points by PySCF, in the def2-TZVPD basis with density fitting, in SMD's continuum of water at 25 °C, with SMD18's radii for Br and I and at least 2 Å for each metal. Elements past Kr have def2's scalar-relativistic core potentials, and there is no other relativity, no spin–orbit coupling and no counterpoise correction. The second continuum is C-PCM, with 1.2 times the van der Waals radii (1.32 Å for H, and at least 2.4 Å for metals) and no surface tensions. The values in a vacuum are on the same structures. There most ions with two or more negative charges don't bind their last electrons, which only the basis holds in. CCSD(T) is a composite estimate of its basis limit in a vacuum, with ωB97M-V's solvation energy added: Hartree–Fock in quadruple zeta, MP2's correlation extrapolated from triple and quadruple zeta (both by PySCF), and Psi4's DLPNO-CCSD(T) less its local MP2 in triple zeta, with its normal cut-offs, but for a tight one on pairs and looser ones on triples. The bases are jun-cc-pV(n+d)Z for H, B to F and Al to Cl, cc-pwCVnZ for the d block, and aug-cc-pwCVnZ less its highest diffuse shell for the heavier p block, with core potentials from Cu on. The d block's outer cores and the heavier p block's d shells are correlated, and other cores are frozen. On 14 small reactions of ours, the local approximation was 0.014 eV (0.6% of their mean size) from canonical CCSD(T) on average, and at most 0.04 eV (3%), and bound every complex a little too weakly.", "charges_and_bond_orders": "Charges, Wiberg's bond orders (both in intrinsic atomic orbitals) and frontier levels are ωB97M-V's in SMD. Atoms are numbered by their lines in that point's own structure, and angles are in degrees.", "free_energies": "A free energy adds to each method's energy the zero-point and thermal terms of a rigid rotor and harmonic oscillator, with Grimme's free-rotor entropy for soft modes, at 1 mol/L. Each state is the lowest arrangement that was found for it, with no symmetry number or entropy of conformers, so values are for one bond. Changes of conformer and of hydrogen bonds, the moves of protons away from an intermediate's centre or within the reactants' and products' complexes, and a metal's uptake of water are all taken to be fast.", "barriers_and_rates": "The barrier is the largest rise in free energy along the path, from the separate reactants, their complex, or any intermediate that is reached before that rise's top. B3LYP-D4, with estimated thermal terms, judges which minima off the path are so reached. But where such a minimum seemed deep enough to raise the barrier, and its way in lay within about 30 kJ/mol of that top, ωB97M-V at 25 °C settles it for all methods. Every method's barrier is along the path that is lowest by ωB97M-V, which needn't be its own lowest. Rates are Eyring's, with no tunnelling or recrossing. The continuum is that of pure water at 25 °C at every temperature, which is a rough stand-in for a hot or concentrated bath, and its own entropy is counted in the energy. Bringing molecules together costs a gas's entropy here, so a barrier from the separate reactants probably grows too fast with temperature, by roughly 15 kJ/mol in 100 K, and these rates give no reliable activation energy."}, "known_errors": "These calculations missed their check against measurements, in every method. On 31 measured rates of molecules in water, ωB97M-V's barriers are 13 kJ/mol (17%) off on average, which is over a hundredfold in rate. It orders 49 of 53 clearly different pairs of molecules' rates rightly, but its differences are about as far off as the measured ones are large. Against 19 etch rates of Si, Ge and their compounds, each taken as one site's barrier, it's 27 kJ/mol (30%) off, and orders only 16 of 21 clear pairs rightly, so it doesn't predict selectivities. Its 22 activation energies are 30 kJ/mol (51%) too low on average. No molecule tested an oxidation, fluoride's attack on Si, or any bond of Si or Ge but Si–O, and nothing tested HfO₂, ZrO₂, a low-k film or any III–V compound but AlN. For Si–Si and Si–H bonds, ωB97M-V's barriers are 4 kJ/mol (5%) off on average against five etch rates of silicon, in baths with no oxidant. In our own tests, three new searches in place of the one, with an earlier and less thorough way of following them up, moved 102 barriers by 4 kJ/mol (6%) on average, 13 of them by over 10, and by at most 26. Converging and vibrating the structures again in a triple-zeta basis on every atom moved 21 smaller cases' barriers by 1.2 kJ/mol (1.4%) on average, and by at most 4. The forces leave out the grid's response. Adding it, on a finer grid, moved 34 structures' free energies by 0.3 kJ/mol on average (0.4% of a typical barrier), and by at most 3.", "separate_reactants": {"about": "The zero of every level is the cluster alone at 1 mol/L, and the etchant together with its waters at 1 mol/L, each in the continuum. The etchant's waters are arranged as in a further search, for forms with fewer hydrogen bonds, whose softer vibrations lower the free energy. ", "cluster": {"centre": "Si2", "centre's_charge": 1.08, "centre's_neighbours": [{"atoms": "Si2–Si5", "group": "SiH₃, which leaves", "length_ang": 2.353, "bond_order": 0.93, "charge": 0.33}, {"atoms": "Si2–O1", "group": "OH", "length_ang": 1.664, "bond_order": 0.75, "charge": -0.91, "hydrogen_bonds_accepted": 0, "angle_from_the_leaving_atom": 111}, {"atoms": "Si2–O3", "group": "OH", "length_ang": 1.664, "bond_order": 0.75, "charge": -0.91, "hydrogen_bonds_accepted": 0, "angle_from_the_leaving_atom": 104}, {"atoms": "Si2–Si4", "group": "SiH₃", "length_ang": 2.353, "bond_order": 0.93, "charge": 0.33, "angle_from_the_leaving_atom": 115}], "highest_filled_eV": -9.265, "lowest_empty_eV": 0.773}, "etchant_with_its_waters": {"molecules": "HF₂⁻ + 3 H₂O", "highest_filled_eV": -11.33, "imaginary_modes_counted_as_real_per_cm": ["52i"]}}, "mechanism": "associative: the centre takes a new group, and the bond breaks afterwards", "lowest_path_found": [{"point": "the reactants' complex", "molecules": "Si₃H₈O₂ + HF₂⁻ + 3 H₂O", "free_energy_at_25_C_kJ_per_mol": {"ωB97M-V": 23.5, "PBE0-D3(BJ)": 15.0, "r²SCAN-D4": 11.2, "LC-ωPBE-D3(BJ)": 25.4, "CCSD(T)": 28.9, "ωB97M-V in C-PCM": 13.8}, "energy_without_thermal_terms_by_ωB97M-V_kJ_per_mol": -47.8, "centre": "Si2", "centre's_charge": 1.07, "centre's_neighbours": [{"atoms": "Si2–Si5", "group": "SiH₃, which leaves", "length_ang": 2.354, "bond_order": 0.93, "charge": 0.33}, {"atoms": "Si2–O1", "group": "OH", "length_ang": 1.661, "bond_order": 0.74, "charge": -0.9, "hydrogen_bonds_accepted": 1, "angle_from_the_leaving_atom": 110}, {"atoms": "Si2–O3", "group": "OH", "length_ang": 1.651, "bond_order": 0.78, "charge": -0.93, "hydrogen_bonds_accepted": 0, "angle_from_the_leaving_atom": 105}, {"atoms": "Si2–Si4", "group": "SiH₃", "length_ang": 2.358, "bond_order": 0.93, "charge": 0.31, "angle_from_the_leaving_atom": 114}]}, {"point": "saddle 1", "what": "Between the two ends of its descents, Si2–F6 forms, H19 moves from O10 to F7 and H25 moves from F6 to O10.", "unstable_mode_per_cm": "100i", "that_mode_mostly_changes": ["Si2–F6", "O10–H19", "F7–H19", "F6–H25"], "free_energy_at_25_C_kJ_per_mol": {"ωB97M-V": 53.0, "PBE0-D3(BJ)": 54.4, "r²SCAN-D4": 43.3, "LC-ωPBE-D3(BJ)": 60.1, "CCSD(T)": 68.7, "ωB97M-V in C-PCM": 48.9}, "energy_without_thermal_terms_by_ωB97M-V_kJ_per_mol": -23.6, "centre": "Si2", "centre's_charge": 1.09, "centre's_neighbours": [{"atoms": "Si2–Si5", "group": "SiH₃, which leaves", "length_ang": 2.339, "bond_order": 0.93, "charge": 0.34}, {"atoms": "Si2–O1", "group": "OH", "length_ang": 1.682, "bond_order": 0.7, "charge": -0.88, "hydrogen_bonds_accepted": 1, "angle_from_the_leaving_atom": 117}, {"atoms": "Si2–O3", "group": "OH", "length_ang": 1.708, "bond_order": 0.66, "charge": -0.94, "hydrogen_bonds_accepted": 0, "angle_from_the_leaving_atom": 99}, {"atoms": "Si2–Si4", "group": "SiH₃", "length_ang": 2.342, "bond_order": 0.92, "charge": 0.33, "angle_from_the_leaving_atom": 120}, {"atoms": "Si2–F6", "group": "F", "length_ang": 2.247, "bond_order": 0.18, "charge": -0.69, "hydrogen_bonds_accepted": 1, "angle_from_the_leaving_atom": 75}], "other_changing_bonds": [{"atoms": "F6–H25", "length_ang": 1.47, "bond_order": 0.18}, {"atoms": "F7–H19", "length_ang": 1.12, "bond_order": 0.43}, {"atoms": "O10–H19", "length_ang": 1.233, "bond_order": 0.4}, {"atoms": "O10–H25", "length_ang": 1.023, "bond_order": 0.66}]}, {"point": "intermediate 1", "what": "an adduct", "molecules": "Si₃H₈O₂F⁻ + HF + 3 H₂O", "free_energy_at_25_C_kJ_per_mol": {"ωB97M-V": 38.9, "PBE0-D3(BJ)": 42.3, "r²SCAN-D4": 33.3, "LC-ωPBE-D3(BJ)": 46.4, "CCSD(T)": 48.4, "ωB97M-V in C-PCM": 36.3}, "energy_without_thermal_terms_by_ωB97M-V_kJ_per_mol": -41.0, "centre": "Si2", "centre's_charge": 1.12, "centre's_neighbours": [{"atoms": "Si2–Si5", "group": "SiH₃, which leaves", "length_ang": 2.358, "bond_order": 0.91, "charge": 0.29}, {"atoms": "Si2–O1", "group": "OH", "length_ang": 1.851, "bond_order": 0.46, "charge": -0.83, "hydrogen_bonds_accepted": 1, "angle_from_the_leaving_atom": 91}, {"atoms": "Si2–O3", "group": "OH", "length_ang": 1.698, "bond_order": 0.69, "charge": -0.87, "hydrogen_bonds_accepted": 1, "angle_from_the_leaving_atom": 120}, {"atoms": "Si2–Si4", "group": "SiH₃", "length_ang": 2.358, "bond_order": 0.92, "charge": 0.32, "angle_from_the_leaving_atom": 121}, {"atoms": "Si2–F6", "group": "F", "length_ang": 1.81, "bond_order": 0.41, "charge": -0.64, "hydrogen_bonds_accepted": 1, "angle_from_the_leaving_atom": 92}]}, {"point": "saddle 2", "what": "Between the two ends of its descents, Si2–Si5 breaks.", "unstable_mode_per_cm": "69i", "that_mode_mostly_changes": ["Si2–Si5"], "free_energy_at_25_C_kJ_per_mol": {"ωB97M-V": 56.5, "PBE0-D3(BJ)": 58.7, "r²SCAN-D4": 50.3, "LC-ωPBE-D3(BJ)": 80.8, "CCSD(T)": 69.4, "ωB97M-V in C-PCM": 48.9}, "energy_without_thermal_terms_by_ωB97M-V_kJ_per_mol": -21.6, "centre": "Si2", "centre's_charge": 1.49, "centre's_neighbours": [{"atoms": "Si2–Si5", "group": "SiH₃, which leaves", "length_ang": 3.273, "bond_order": 0.21, "charge": -0.24}, {"atoms": "Si2–O1", "group": "OH", "length_ang": 1.67, "bond_order": 0.7, "charge": -0.88, "hydrogen_bonds_accepted": 1, "angle_from_the_leaving_atom": 79}, {"atoms": "Si2–O3", "group": "OH", "length_ang": 1.645, "bond_order": 0.76, "charge": -0.9, "hydrogen_bonds_accepted": 1, "angle_from_the_leaving_atom": 87}, {"atoms": "Si2–Si4", "group": "SiH₃", "length_ang": 2.323, "bond_order": 0.93, "charge": 0.32, "angle_from_the_leaving_atom": 74}, {"atoms": "Si2–F6", "group": "F", "length_ang": 1.651, "bond_order": 0.56, "charge": -0.61, "hydrogen_bonds_accepted": 0, "angle_from_the_leaving_atom": 174}]}, {"point": "intermediate 2", "what": "an intermediate with the bond broken and a new group on the centre", "molecules": "Si₂H₅O₂F + SiH₃⁻ + F⁻ + H₃O⁺ + 2 H₂O", "free_energy_at_25_C_kJ_per_mol": {"ωB97M-V": 45.2, "PBE0-D3(BJ)": 41.6, "r²SCAN-D4": 30.2, "LC-ωPBE-D3(BJ)": 63.9, "CCSD(T)": 57.5, "ωB97M-V in C-PCM": 38.1}, "energy_without_thermal_terms_by_ωB97M-V_kJ_per_mol": -21.3, "centre": "Si2", "centre's_charge": 1.57, "centre's_neighbours": [{"atoms": "Si2–Si5", "group": "SiH₃, which leaves", "length_ang": 4.148, "bond_order": 0, "charge": -0.26}, {"atoms": "Si2–O1", "group": "OH", "length_ang": 1.641, "bond_order": 0.75, "charge": -0.9, "hydrogen_bonds_accepted": 1, "angle_from_the_leaving_atom": 48}, {"atoms": "Si2–O3", "group": "OH", "length_ang": 1.622, "bond_order": 0.82, "charge": -0.94, "hydrogen_bonds_accepted": 0, "angle_from_the_leaving_atom": 106}, {"atoms": "Si2–Si4", "group": "SiH₃", "length_ang": 2.337, "bond_order": 0.92, "charge": 0.31, "angle_from_the_leaving_atom": 74}, {"atoms": "Si2–F6", "group": "F", "length_ang": 1.631, "bond_order": 0.6, "charge": -0.6, "hydrogen_bonds_accepted": 0, "angle_from_the_leaving_atom": 142}]}, {"point": "saddle 3", "what": "Between the two ends of its descents, H11 moves from O1 to Si5.", "unstable_mode_per_cm": "866i", "that_mode_mostly_changes": ["O1–H11", "Si5–H11"], "free_energy_at_25_C_kJ_per_mol": {"ωB97M-V": 44.5, "PBE0-D3(BJ)": 40.4, "r²SCAN-D4": 27.1, "LC-ωPBE-D3(BJ)": 64.7, "CCSD(T)": 55.4, "ωB97M-V in C-PCM": 38.1}, "energy_without_thermal_terms_by_ωB97M-V_kJ_per_mol": -15.4, "note": "By ωB97M-V, with the thermal terms, it lies under a neighbouring minimum, and so is no barrier from that side.", "centre": "Si2", "centre's_charge": 1.55, "centre's_neighbours": [{"atoms": "Si2–Si5", "group": "SiH₃, which leaves", "length_ang": 4.182, "bond_order": 0, "charge": -0.06}, {"atoms": "Si2–O1", "group": "OH", "length_ang": 1.616, "bond_order": 0.84, "charge": -0.96, "hydrogen_bonds_accepted": 1, "angle_from_the_leaving_atom": 38}, {"atoms": "Si2–O3", "group": "OH", "length_ang": 1.633, "bond_order": 0.79, "charge": -0.94, "hydrogen_bonds_accepted": 0, "angle_from_the_leaving_atom": 91}, {"atoms": "Si2–Si4", "group": "SiH₃", "length_ang": 2.338, "bond_order": 0.92, "charge": 0.31, "angle_from_the_leaving_atom": 150}, {"atoms": "Si2–F6", "group": "F", "length_ang": 1.642, "bond_order": 0.58, "charge": -0.6, "hydrogen_bonds_accepted": 0, "angle_from_the_leaving_atom": 88}], "other_changing_bonds": [{"atoms": "O1–H11", "length_ang": 1.167, "bond_order": 0.46}, {"atoms": "Si5–H11", "length_ang": 1.911, "bond_order": 0.46}]}, {"point": "the products' complex", "molecules": "Si₂H₅O₂F + SiH₄ + F⁻ + 3 H₂O", "free_energy_at_25_C_kJ_per_mol": {"ωB97M-V": -102.2, "PBE0-D3(BJ)": -82.5, "r²SCAN-D4": -103.7, "LC-ωPBE-D3(BJ)": -84.2, "CCSD(T)": -93.4, "ωB97M-V in C-PCM": -108.4}, "energy_without_thermal_terms_by_ωB97M-V_kJ_per_mol": -171.7, "centre": "Si2", "centre's_charge": 1.56, "centre's_neighbours": [{"atoms": "Si2–Si5", "group": "SiH₄, which leaves", "length_ang": 4.07, "bond_order": 0, "charge": 0.57}, {"atoms": "Si2–O1", "group": "OH", "length_ang": 1.618, "bond_order": 0.82, "charge": -0.94, "hydrogen_bonds_accepted": 0}, {"atoms": "Si2–O3", "group": "OH", "length_ang": 1.627, "bond_order": 0.81, "charge": -0.94, "hydrogen_bonds_accepted": 0}, {"atoms": "Si2–Si4", "group": "SiH₃", "length_ang": 2.337, "bond_order": 0.93, "charge": 0.32}, {"atoms": "Si2–F6", "group": "F", "length_ang": 1.641, "bond_order": 0.58, "charge": -0.6, "hydrogen_bonds_accepted": 0}]}], "barrier": {"at_25_C_kJ_per_mol": {"ωB97M-V": 56.5, "PBE0-D3(BJ)": 58.7, "r²SCAN-D4": 50.3, "LC-ωPBE-D3(BJ)": 80.8, "CCSD(T)": 69.4, "ωB97M-V in C-PCM": 48.9}, "range_over_the_methods_kJ_per_mol": 31.9, "that_range_as_percent_of_ωB97M-V's_barrier": 56, "by_ωB97M-V_it_runs": "from the separate reactants to saddle 2", "its_parts_by_ωB97M-V_kJ_per_mol": {"energy_in_a_vacuum": -106.5, "the_continuum": 84.9, "zero_point_energy": 12.9, "thermal_enthalpy": -7.8, "minus_T_times_entropy": 73.0}, "the_same_rise_by_the_structures'_B3LYP-D4_kJ_per_mol": 77.2}, "rates": [{"celsius": 25, "barrier_by_ωB97M-V_kJ_per_mol": 56.5, "log10_of_the_rate_per_second_with_1_mol_per_L_of_etchant": {"ωB97M-V": 2.9, "PBE0-D3(BJ)": 2.5, "r²SCAN-D4": 4.0, "LC-ωPBE-D3(BJ)": -1.4, "CCSD(T)": 0.6, "ωB97M-V in C-PCM": 4.2}, "log10_of_the_dilute_rate_constant_from_the_separate_reactants_by_ωB97M-V_L_per_mol_s": 2.9}, {"celsius": 80, "barrier_by_ωB97M-V_kJ_per_mol": 69.3, "log10_of_the_rate_per_second_with_1_mol_per_L_of_etchant": {"ωB97M-V": 2.6, "PBE0-D3(BJ)": 2.3, "r²SCAN-D4": 3.5, "LC-ωPBE-D3(BJ)": -1.0, "CCSD(T)": 0.7, "ωB97M-V in C-PCM": 3.7}}], "net_reaction": {"about": "That bond's reaction with the neutral reagent, between separate molecules in the continuum with no explicit water, each at 1 mol/L but for water, which is pure. Against eight measured equilibria, ωB97M-V's net reactions are 28 kJ/mol (109%) too favourable for the four in which HF replaces a borate's OH, and 6 (47%) off on average for the rest. Against the NBS tables (Wagman et al., J. Phys. Chem. Ref. Data 11, Suppl. 2, 1982), ωB97M-V in SMD hydrates a lone HF 14 kJ/mol (43%) too weakly, and a water 4 kJ/mol (16%) too strongly, which by itself makes the side with HF too high.", "smiles": "F + O[Si](O)([SiH3])[SiH3] >> O[Si](O)(F)[SiH3] + [SiH4]", "free_energy_at_25_C_kJ_per_mol": {"ωB97M-V": -163.4, "PBE0-D3(BJ)": -140.1, "r²SCAN-D4": -158.7, "LC-ωPBE-D3(BJ)": -147.7, "CCSD(T)": -158.3, "ωB97M-V in C-PCM": -165.0}, "energy_without_thermal_terms_by_ωB97M-V_kJ_per_mol": -156.4}, "starts_in_the_search": 8992, "series": ["Si–SiH₃, with OH or SiH₃ on the centre, in which what changes is the number of SiH₃ groups on the centre", "Si(SiH₃)–SiH₃, with H or OH on the centre, in which what changes is the number of OH groups on the centre", "Si(SiH₃)–SiH₃, with OH or F on the centre, in which what changes is the number of F groups on the centre", "M(OH)₂ with two M′H₃ groups, one of which leaves, in which what changes is the elements M and M′", "Si(SiH₃)(OH)₂–SiH₃ with each etchant"], "structures_ang": {"the separate cluster": ["O -1.272 -1.494 0.429", "Si -0.250 -0.180 0.429", "O -0.117 0.490 1.946", "Si -1.259 1.321 -1.077", "Si 1.951 -0.820 -0.104", "H -1.014 -2.288 0.924", "H -0.899 0.903 2.347", "H -2.605 1.724 -0.587", "H -0.422 2.542 -1.217", "H -1.409 0.693 -2.417", "H 2.867 0.349 -0.034", "H 1.998 -1.378 -1.482", "H 2.433 -1.861 0.844"], "the reactants' complex": ["O 1.055 0.228 0.612", "Si 0.198 -1.194 0.640", "O -0.396 -1.585 -0.850", "Si -1.552 -0.810 2.172", "Si 1.602 -2.987 1.238", "F 2.757 0.567 -1.274", "F 1.598 1.617 -2.947", "O -0.821 2.389 -1.961", "O -2.228 0.078 -1.862", "O -0.273 2.616 0.750", "H 1.759 0.342 -0.095", "H -1.097 -0.987 -1.238", "H -2.276 -2.080 2.451", "H -2.532 0.168 1.623", "H -1.036 -0.280 3.463", "H 2.718 -3.138 0.264", "H 2.192 -2.754 2.585", "H 0.846 -4.268 1.282", "H 2.160 1.114 -2.155", "H -0.631 2.563 -1.009", "H 0.048 2.133 -2.343", "H -2.941 0.211 -1.219", "H -1.752 0.952 -1.905", "H 0.261 1.785 0.771", "H 0.342 3.320 1.007"], "saddle 1": ["O 1.250 -0.146 -0.738", "Si 1.065 0.790 0.647", "O 1.969 2.155 0.159", "Si 2.202 -0.074 2.503", "Si -1.012 1.825 0.939", "F -0.290 -0.822 1.431", "F 0.718 -2.807 -1.168", "O -0.375 0.552 -2.841", "O -2.613 -0.776 -2.010", "O -1.373 -2.346 -0.204", "H 1.068 -1.110 -0.721", "H 2.912 2.005 -0.012", "H 2.443 -1.539 2.380", "H 3.543 0.558 2.710", "H 1.439 0.157 3.761", "H -2.099 1.130 0.198", "H -1.390 1.846 2.380", "H -1.036 3.249 0.484", "H -0.308 -2.646 -0.748", "H 0.259 0.352 -2.108", "H -0.464 1.517 -2.840", "H -1.843 -0.241 -2.335", "H -3.163 -0.144 -1.522", "H -1.879 -1.783 -0.854", "H -1.023 -1.702 0.510"], "intermediate 1": ["O 2.103 -0.128 -0.241", "Si 0.447 -0.932 -0.425", "O 0.353 -0.916 1.270", "Si 1.301 -2.832 -1.531", "Si -0.371 0.903 -1.659", "F -1.164 -1.756 -0.482", "F 2.520 1.976 0.786", "O 0.308 1.590 2.423", "O -3.239 -0.449 0.843", "O -2.215 2.085 1.476", "H 2.665 -0.186 -1.029", "H -2.164 2.665 0.702", "H 0.531 -3.125 -2.773", "H 2.737 -2.724 -1.923", "H 1.178 -4.032 -0.654", "H -0.099 2.201 -0.977", "H -1.827 0.862 -1.971", "H 0.349 0.963 -2.966", "H 0.324 0.655 2.109", "H -2.545 -0.929 0.350", "H 1.058 1.983 1.933", "H -0.455 -1.338 1.599", "H -2.848 0.434 1.033", "H -1.279 1.991 1.787", "H 2.331 1.039 0.322"], "saddle 2": ["O 1.461 -0.214 -1.123", "Si 0.417 -1.371 -0.523", "O -0.217 -0.996 0.948", "Si -0.912 -2.580 -1.995", "Si -1.699 0.767 -1.814", "F 1.566 -2.447 -0.027", "F 0.773 2.975 1.260", "O -1.389 1.319 1.569", "O 2.480 1.319 0.985", "O 1.806 -0.552 2.831", "H 0.962 0.455 -1.628", "H 1.030 -0.818 2.286", "H -0.623 -4.050 -1.943", "H -2.348 -2.406 -1.662", "H -0.661 -2.137 -3.390", "H -2.548 0.590 -3.065", "H -1.350 2.241 -2.006", "H -2.843 0.974 -0.822", "H -0.684 1.993 1.447", "H 2.236 0.805 0.180", "H -2.049 1.509 0.879", "H -0.704 -0.139 1.105", "H 2.337 0.677 1.733", "H 1.429 -0.180 3.643", "H 1.529 2.264 1.133"], "intermediate 2": ["O 0.870 -0.305 -0.665", "Si 0.589 -1.680 0.186", "O 0.074 -1.438 1.705", "Si -0.885 -3.153 -0.874", "Si -1.825 0.644 -2.259", "F 2.074 -2.351 0.253", "F 1.136 0.298 3.264", "O -1.272 2.181 0.733", "O 2.679 1.667 -0.082", "O 1.074 2.236 1.931", "H 0.049 0.142 -1.066", "H 0.174 2.230 1.475", "H -2.254 -2.579 -0.867", "H -0.459 -3.380 -2.278", "H -0.904 -4.457 -0.159", "H -1.977 1.797 -3.239", "H -3.294 0.449 -1.916", "H -1.689 -0.487 -3.267", "H -1.253 1.647 -0.105", "H 2.129 0.898 -0.367", "H -1.925 1.731 1.292", "H 0.500 -0.770 2.321", "H 3.530 1.288 0.186", "H 1.748 2.088 1.197", "H 1.111 1.303 2.600"], "saddle 3": ["O 0.055 -1.305 0.538", "Si 1.004 -0.753 1.724", "O 1.465 0.805 1.563", "Si 0.007 -1.035 3.820", "Si 0.843 -1.182 -2.433", "F 2.384 -1.641 1.708", "F -0.728 2.938 -1.449", "O 1.753 1.970 -0.819", "O -2.064 1.019 -1.978", "O -2.476 -0.388 0.243", "H 0.386 -1.302 -0.581", "H -1.520 0.419 -2.522", "H -0.270 -2.474 4.073", "H 0.873 -0.523 4.916", "H -1.284 -0.296 3.859", "H -0.250 -0.655 -3.354", "H 1.334 -2.343 -3.268", "H 1.922 -0.159 -2.755", "H 1.572 1.220 0.659", "H -2.685 0.175 1.004", "H 1.924 1.286 -1.491", "H -1.310 2.107 -1.676", "H -2.253 0.507 -1.135", "H -1.564 -0.739 0.421", "H 0.881 2.347 -1.068"], "the products' complex": ["O 1.125 0.529 -0.492", "Si 0.275 1.611 0.359", "O -1.145 1.089 0.955", "Si 1.568 2.460 2.111", "Si 1.914 -1.896 1.615", "F -0.071 2.852 -0.658", "F 0.159 -0.939 -2.260", "O -2.869 -0.213 -0.562", "O -1.787 0.650 -2.969", "O -1.336 -2.500 -0.812", "H 0.726 -0.075 -1.211", "H -1.816 0.596 0.389", "H 2.944 2.772 1.642", "H 1.654 1.467 3.212", "H 0.957 3.705 2.646", "H 1.942 -2.444 0.239", "H 2.906 -0.803 1.750", "H 2.268 -2.979 2.570", "H -1.457 1.557 -2.892", "H -1.702 -3.200 -1.372", "H -2.631 0.170 -1.440", "H -1.002 0.070 -2.765", "H 0.560 -1.395 1.944", "H -2.453 -1.109 -0.592", "H -0.728 -1.977 -1.405"]}, "run_times": ["search by a learned potential (OrbMol-v2) plus a model of solvation (25 atoms): 1,075 s on 32 vCPUs (Intel Xeon).", "convergence of saddles, with the descents to their ends, by B3LYP-D4 in C-PCM water, in PySCF, 4 runs (25 atoms): 602 to 1,005 s each on 8 vCPUs (AMD EPYC).", "relaxation of the lowest candidates by B3LYP-D4 in C-PCM water, in PySCF, 5 runs (25 atoms): 43 to 456 s each on 8 vCPUs (AMD EPYC, Intel Xeon).", "vibrations by B3LYP-D4 in C-PCM water, in PySCF, 7 runs (25 atoms): 642 to 815 s each on 16 vCPUs (AMD EPYC, Intel Xeon).", "search by a learned potential (OrbMol-v2) plus a model of solvation, 2 runs (12 to 13 atoms): 25 to 333 s each on 16 vCPUs (AMD EPYC).", "relaxation of the lowest candidates by B3LYP-D4 in C-PCM water, in PySCF, 5 runs (2 to 13 atoms): 12 to 106 s each on 4 vCPUs (AMD EPYC).", "vibrations by B3LYP-D4 in C-PCM water, in PySCF, 5 runs (2 to 13 atoms): 7 to 368 s each on 4 vCPUs (AMD EPYC).", "search by a learned potential (OrbMol-v2) plus a model of solvation, 3 runs (2 to 10 atoms): 11 to 263 s each on 4 vCPUs (AMD EPYC).", "def2-TZVPD single points in PySCF, in four functionals in SMD water, and in ωB97M-V also in C-PCM and a vacuum, 12 runs (2 to 25 atoms): 11 to 708 s each on 4 vCPUs (AMD EPYC, Intel Xeon)."]}